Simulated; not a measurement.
{"formula": "LiSrB9O15", "space_group": "R3c", "property": "Bader charges", "method": {"name": "r²SCAN, with Bader's analysis of the density", "program": "our DFT code", "known_error": "In our tests on over 100 crystals, our DFT code's and VASP's mean charges of an element differed by 0.01 e in the median, and by about 0.3 e at most, in perchlorates, where our DFT code's match a calculation with all the electrons."}, "notes": ["A Bader charge is not an oxidation state: in a salt it's usually smaller, and in an alloy it also counts how the atoms share the space.", "Our own script averages the atoms' charges, and gives any maximum of the density on a bond between two like atoms of a non-metal or metalloid to those atoms.", "The remaining notes are on the crystal's structure and ground state.", "The gap in r²SCAN is typically 20 to 30% too narrow, by our tests."], "structure": {"cell": {"a": 10.623, "c": 17.6}, "sites": [["Li", "6a", 0, 0, 0.0001], ["Sr", "6a", 0, 0, 0.231], ["B", "18b", 0.062, 0.2685, 0.3957], ["B", "18b", 0.1072, 0.3357, 0.7892], ["B", "18b", 0.1251, 0.3954, 0.1828], ["O", "18b", 0.0005, 0.1722, 0.4565], ["O", "18b", 0.0113, 0.2587, 0.1767], ["O", "18b", 0.0845, 0.4054, 0.4033], ["O", "18b", 0.0993, 0.2255, 0.3314], ["O", "18b", 0.2114, 0.4435, 0.2448]], "relaxed_in": "r²SCAN", "starting_structure": "a measured one from the Crystallography Open Database"}, "values": {"mean_charges_e": {"Li": 0.92, "Sr": 1.76, "B": 2.43, "O": -1.64}, "mean_basin_volumes_Å3": {"Li": 3.4, "Sr": 18.4, "B": 1.5, "O": 16.4}}, "ground_state": {"method": "r²SCAN", "program": "our DFT code", "energy_above_hull_meV_per_atom": 1, "magnetic_order": "none"}, "notes_on_the_results": {"notes": ["The basins leave out 2% of the cell, where the density is under 0.001 electrons per bohr³."]}, "run_times": {"this_property": ["Our DFT code, r²SCAN single point with Bader charges (52 atoms, 80 k-points): 50 s on 16 vCPUs (AMD EPYC)."]}}